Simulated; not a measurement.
{"formula": "KCu3S2", "space_group": "C2/m", "property": "the band gap in LAK, TASK, mTASK or HLE17, semilocal stand-ins for a hybrid", "method": {"name": "a meta-GGA made for gaps, starting from the crystal as relaxed in r²SCAN", "program": "VASP 6.6.1", "settings": {"functional": "TASK"}, "run_in": "TASK", "in_general": "Each meta-GGA is self-consistent on the ground state's structure and magnetic order, without spin–orbit coupling. In our tests against measured gaps, mean errors for s–p semiconductors and wide-gap insulators were: TASK +0.1 and −0.5 eV, mTASK +0.4 and +0.5, LAK −0.2 and −2.4, HLE17 −0.3 and −1.7, and r²SCAN −0.6 and −2.5. All were low for oxides with empty d shells, and TASK averaged −0.7 in oxides and fluorides. VASP gives the levels, and our own scripts find the band edges. Any check in GPAW calls Libxc through a wrapper of our own for LAK and HLE17, and makes some of its PAW files afresh."}, "structure": {"cell": {"a": 14.52, "b": 3.869, "c": 8.246, "beta": 113.04}, "sites": [["K", "4i", 0.1338, 0, 0.0434], ["Cu", "4i", 0.0649, 0, 0.4115], ["Cu", "4i", 0.31, 0, 0.5799], ["Cu", "4i", 0.4061, 0, 0.3614], ["S", "4i", 0.1935, 0, 0.691], ["S", "4i", 0.4774, 0, 0.7589]], "relaxed_in": "r²SCAN", "starting_structure": "a measured one from the Crystallography Open Database"}, "values": {"band_gap_in_TASK_in_eV": 1.53, "excess_of_the_least_direct_gap_over_the_band_gap_in_TASK_in_eV": 0.07}, "notes_on_the_results": {"notes": ["Band gap in TASK, by VASP, on the structure that r²SCAN gave: 1.53 eV, indirect, from the zone-boundary point k = (1, 0, −0.5) to Γ. The least direct gap is 1.59 eV, at Γ. Here k is in the reciprocal axes of the conventional cell.", "Band gap in r²SCAN itself, by our DFT code in the ground state: 0.77 eV, indirect, from the zone-boundary point k = (1, 0, −0.5) to Γ."]}, "run_times": {"this_calculation": ["VASP, TASK ground state and band-edge search (12 atoms, 96 k-points): 13 min on 16 vCPUs (Intel Xeon)."]}}